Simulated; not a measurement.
{"formula": "Y4Ga2O9", "space_group": "P2_1/c", "property": "Bader charges", "method": {"name": "r²SCAN, with Bader's analysis of the density", "program": "our DFT code", "known_error": "In our tests on over 100 crystals, our DFT code's and VASP's mean charges of an element differed by 0.01 e in the median, and by about 0.3 e at most, in perchlorates, where our DFT code's match a calculation with all the electrons."}, "notes": ["Sites are numbered by element in the order of the structure's list, and are given only where an element's atoms differ by 0.05 e or more.", "A Bader charge is not an oxidation state: in a salt it's usually smaller, and in an alloy it also counts how the atoms share the space.", "Our own script averages the atoms' charges, and gives any maximum of the density on a bond between two like atoms of a non-metal or metalloid to those atoms.", "The remaining notes are on the crystal's structure and ground state.", "The gap in r²SCAN is typically 20 to 30% too narrow, by our tests."], "values": {"mean_charges_e": {"Y": 2.26, "Ga": 1.89, "O": -1.42}, "charges_of_unlike_sites_e": {"O1": -1.41, "O2": -1.41, "O3": -1.41, "O4": -1.48, "O5": -1.41, "O6": -1.41, "O7": -1.46, "O8": -1.41, "O9": -1.42}, "mean_basin_volumes_Å3": {"Y": 12.7, "Ga": 9.5, "O": 15.4}}, "structure": {"cell": {"a": 7.359, "b": 10.535, "c": 11.307, "beta": 107.87}, "sites": [["Y", "4e", 0.0841, 0.115, 0.4095], ["Y", "4e", 0.236, 0.6183, 0.7201], ["Y", "4e", 0.2741, 0.1001, 0.7995], ["Y", "4e", 0.4079, 0.6309, 0.058], ["Ga", "4e", 0.0851, 0.6729, 0.3914], ["Ga", "4e", 0.4463, 0.1678, 0.1209], ["O", "4e", 0.0251, 0.5149, 0.3266], ["O", "4e", 0.0351, 0.2345, 0.7478], ["O", "4e", 0.1179, 0.7393, 0.5455], ["O", "4e", 0.1882, 0.0058, 0.6052], ["O", "4e", 0.3136, 0.2356, 0.9719], ["O", "4e", 0.3213, 0.7315, 0.387], ["O", "4e", 0.3342, 0.0009, 0.3915], ["O", "4e", 0.4333, -0.0018, 0.141], ["O", "4e", 0.4783, 0.2467, 0.7688]], "relaxed_in": "r²SCAN", "starting_structure": "a calculated one from the Materials Project"}, "ground_state": {"method": "r²SCAN", "program": "our DFT code", "energy_above_hull_meV_per_atom": 29, "magnetic_order": "none"}, "run_times": {"this_property": ["Our DFT code, r²SCAN single point with Bader charges (60 atoms, 48 k-points): 54 s on 16 vCPUs (AMD EPYC)."]}}